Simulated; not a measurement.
{"formula": "Sc6AuAs2Se3", "space_group": "C2/m", "property": "plasma frequency and Fermi velocity", "method": {"name": "r²SCAN", "program": "The DFT code and BoltzTraP2 26.3.1", "known_error": "In our tests on 28 metals, its plasma frequencies missed the measured ones by 13% in the median and were mostly too high, most of all in the magnets Fe and FeSn, at 1.7 and 2.6 times the measured."}, "notes": ["BoltzTraP2 interpolated the bands from 5330 irreducible k-points. The sums over the Fermi surface are at 300 K, without spin–orbit coupling. The plasma frequency is Drude's, unscreened. All electrons are taken to have one mean free path λ, which isn't calculated. Correlations that make electrons heavier are left out."], "values": {"plasma_frequency_eV": 2.37, "rms_fermi_velocity_1e5_m_per_s": 3.08, "resistivity_times_mean_free_path_1e-16_ohm_m2": 29.7, "lowest_plasma_frequency_eV": 1.7, "highest_plasma_frequency_eV": 2.72, "resistivity_times_mean_free_path_along_best_axis_1e-16_ohm_m2": 22.9, "resistivity_times_mean_free_path_along_worst_axis_1e-16_ohm_m2": 51.0}, "structure": {"cell": {"a": 17.035, "b": 3.841, "c": 7.841, "beta": 104.32}, "sites": [["Sc", "4i", 0.1664, 0, 0.0884], ["Sc", "4i", 0.1715, 0, 0.5746], ["Sc", "4i", 0.4995, 0, 0.75], ["Au", "2a", 0, 0, 0], ["As", "4i", 0.3346, 0, 0.6685], ["Se", "2c", 0, 0, 0.5], ["Se", "4i", 0.3315, 0, 0.1698]], "relaxed_in": "r²SCAN", "starting_structure": "a calculated one from the Alexandria database"}, "ground_state": {"method": "r²SCAN", "program": "dft", "energy_above_hull_meV_per_atom": 46, "magnetic_order": "none"}, "notes_on_the_results": {"notes": ["The plasma frequency is 2.72 eV along b, 2.56 at 4° from the normal to the ab plane and 1.70 at 4° from a, with a root mean square of 2.37. On their own k-mesh, these sums have 0.47 states per eV and atom at the Fermi level.", "The resistivity times λ is 22.9 × 10⁻¹⁶ Ω m² along b, 26.5 at 4° from the normal to the ab plane and 51.0 at 4° from a, with a harmonic mean of 29.7."]}, "run_times": {"this_property": ["r²SCAN single point with band energies, 11 runs (12 atoms, 200 k-points): from 13 s (bands at 86 k-points) to 71 s (bands at 1,777 k-points) on 16 vCPUs (AMD EPYC), summing to 7.1 min.", "BoltzTraP2, band interpolation and Boltzmann transport, 4 runs (12 atoms, 5 bands): from 3 s (86 irreducible k-points) to 16 s (1,897 irreducible k-points) on 4 vCPUs (AMD EPYC), summing to 25 s.", "BoltzTraP2, band interpolation and Boltzmann transport (12 atoms, 5 bands, 5,330 irreducible k-points): 74 s on 32 vCPUs (AMD EPYC).", "Together these used 2.6 vCPU-hours."]}}